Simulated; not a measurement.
{"formula": "Y3Pd4Si4", "space_group": "Immm", "property": "electric field gradients and quadrupole couplings", "method": {"name": "r²SCAN", "program": "our DFT code", "known_error": "In our tests on 74 crystals, 83 quadrupole couplings of various elements lay typically 10% from the measured ones, and within 25% four times in five, though small ones can be far off."}, "notes": ["The gradients are for atoms at rest. Vzz is the tensor's principal value of largest size. A coupling is the size of eQVzz/h, for the isotope's tabulated quadrupole moment Q (Stone, IAEA, INDC(NDS)-0833, 2021). A site's number counts its element's sites in the structure's order.", "The gradient at Pd is what is left of large parts that cancel. In our repeats of gradients over 0.3 × 10²¹ V/m² that passed our other checks, our DFT code's and VASP's sizes differed by over a quarter at 3 of 36 sites of Pd and 12 of 55 of Pt."], "caution": "Some of these results are doubtful; see the notes after them.", "structure": {"cell": {"a": 4.13, "b": 6.942, "c": 13.665}, "sites": [["Y", "2a", 0, 0, 0], ["Y", "4j", 0.5, 0, 0.3748], ["Pd", "8l", 0, 0.2992, 0.3245], ["Si", "4h", 0, 0.1818, 0.5], ["Si", "4i", 0, 0, 0.2192]], "relaxed_in": "r²SCAN", "starting_structure": "a calculated one from the Alexandria database"}, "values": {"sites": {"Y1": {"Vzz_1e21_V_per_m2": 2.34, "asymmetry": 0.11}, "Y2": {"Vzz_1e21_V_per_m2": 2.58, "asymmetry": 0.01}, "Pd": {"Vzz_1e21_V_per_m2": -4.84, "asymmetry": 0.14, "Vzz_axis": "at 75° to its shortest bond (to Si)", "isotope": "105Pd", "quadrupole_coupling_size_MHz": 77.3, "highest_NQR_line_MHz": 23.1}, "Si1": {"Vzz_1e21_V_per_m2": 3.45, "asymmetry": 0.57}, "Si2": {"Vzz_1e21_V_per_m2": 1.57, "asymmetry": 0.94}}}, "ground_state": {"method": "r²SCAN", "program": "our DFT code", "energy_above_hull_meV_per_atom": 35, "magnetic_order": "none"}, "notes_on_the_results": {"notes": ["Among the atoms of Pd, Vzz lies along 2 different directions.", "By Löwdin's projections, Pd's d orbitals hold 9.23 electrons, and dxy + dx²−y² − (dxz + dyz)/2 − dz² is 0.00, with z along the axis of Vzz. These counts move charge from anions to cations, so they compare only between sites with like neighbours, and to about 0.03 electron. A positive imbalance makes Vzz more positive, but uneven p orbitals, which aren't counted, often outweigh it.", "At Y1, Y2, Si1 and Si2, a coarser mesh of k-points may change the gradient by up to a quarter, or by 0.04 × 10²¹ V/m² where it is small.", "Where the asymmetry is near 1, Vzz's sign and axis say little.", "The remaining notes are on the crystal's structure and ground state.", "Another structure of this formula, one built by analogy with a form of Ce₃Pd₄Si₄, in space group Immm too but with its atoms arranged differently, lies 15 meV per atom below the crystal."]}, "run_times": {"this_property": ["Our DFT code, r²SCAN single point with electric field gradients (11 atoms, 1,024 k-points): 9 s on 16 vCPUs (Intel Xeon).", "Our DFT code, r²SCAN single point with electric field gradients (11 atoms, 480 k-points): 44 s on 4 vCPUs (Intel Xeon).", "Our DFT code, r²SCAN single point (11 atoms, 480 k-points): 23 s on 4 vCPUs (AMD EPYC).", "Together these used 6.9 vCPU-minutes."]}}